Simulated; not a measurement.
{"film": "amorphous Ga–Zn oxide (Ga:Zn = 2:1)", "defect": "an oxygen vacancy", "method": "Plane-wave PAW DFT in VASP 6.6.1, with the potentials In_d, Ga_d_GW, Zn, O and H, at 450 eV, in a periodic amorphous cell of about 72 metal atoms, made self-consistent at the one k-point (¼, ¼, ¼). Each run begins with a rough one in PBEsol, which in a charged cell gives a BRMIX warning, as it starts from neutral atoms. Every run is a single point at a structure that r²SCAN relaxed in our DFT code, in a cell that a learned potential had quenched. A defect's structure is a minimum from a search about one site. It needn't be the lowest there, nor its charge the stable one. The cell has one defect for about 100 O, and a uniform background cancels any charge. Its O are matched to the perfect film's by the least movement, which also names any vacant site, and a distance from the defect is from the nearest of that site and its H. r²SCAN and LAK are meta-GGAs, and HSE06 is a screened hybrid. A hyperfine coupling, as ESR or ENDOR sees it, is between the cell's one unpaired electron and a nucleus, with the atoms at rest, scalar relativity and no spin–orbit coupling. It has an isotropic (Fermi contact) part and a dipolar one, and its principal values include both. The core's polarisation is included for O, and left out for the metals. The nuclear g-factors are 5.586 for ¹H, −0.758 for ¹⁷O, 1.231 for ¹¹⁵In, 1.344 for ⁶⁹Ga and 0.350 for ⁶⁷Zn, from PySCF's table. An atom's spin is that within its own sphere, so the atoms' spins add up to less than one, and H's small sphere holds only about 37% of a neutral H atom's. The spread is the share of the atoms over which the spin lies, by the participation ratio of their spins' sizes. The pattern's standard deviation is that in field of all the ESR lines together, resolved splittings included, from the couplings of all the cell's In, Ga and H, taken as those isotopes, over all directions, at a g of 2 and in a much greater field. It isn't one line's width, and where one nucleus gives most of it, ESR may see separate lines. In, Ga and Zn count as bonded to O within 2.65, 2.35 and 2.5 Å, and to H within 2.45, 2.2 and 2.25, and H to O within 1.3.", "film's_making": "The film is modelled by 8 cubic, periodic and stoichiometric cells of 168 atoms, with no surface and no hydrogen of their own. A learned potential cooled each from a melt, at 10 K/ps from 1,900 to 700 K, at no pressure. r²SCAN relaxed the cells to zero pressure, though a cube keeps a shear stress of about 1 GPa, and aged them: it put a vacancy (neutral, and +2) or a proton at each O, or a hydride beside each metal atom, relaxed, undid that and relaxed again, and kept any form that was over 0.04 eV lower with no O–O or metal–metal bond. A wider search can still find lower ones. A sputtered or ALD film isn't made so, and its structure may differ.", "known_errors": "Such a form is almost never the stable one, and many sites have none. Of about 2,100, 99% lay over the mean of the two neighbouring charges in HSE06, and a neutral H atom by 1.7 to 3.2 eV. In eight small radicals in r²SCAN, each element's largest principal values were on average within 3% of those of PySCF with all electrons. In another, whose spin lies in a p orbital of O, r²SCAN's isotropic part there was 50% too large, and HSE06's 4%. At a Zn with spin in its d shell, the core's term that is left out can exceed the isotropic coupling. In six defects' cells in r²SCAN, four k-points moved the largest isotropic coupling by at most 3%, though in three the gap closed, so a larger cell, which wasn't tried, might not hold the electron so. LAK's and HSE06's values are at r²SCAN's structure, and would differ at their own. No second code has repeated a film.", "lab_check": "Against the largest principal values at ten nuclei, of interstitial Zn in ZnSe, H in CaF₂, muonium in MgO and the radicals ZnH, GaO and InO, HSE06's median miss was 5%, with eight within 30%, which passes our bars of 15% and three quarters. r²SCAN's was 5%, and LAK's 6%. But the only Ga and In among them, in GaO and InO, were 46 and 68% too small in HSE06, 30 and 44% in r²SCAN, and 10 and 12% in LAK. We found no measured coupling of a vacancy, or in a film.", "series": "Hyperfine couplings: oxygen vacancies in amorphous Ga–Zn oxide (Ga:Zn = 2:1)", "cell": {"name": "cell 5, site 152", "atoms_with_no_defect": "Ga48 Zn24 O96", "side_Å": 12.79, "film's_density_g/cm³": 5.08}, "charge": "+1", "metals_about_the_vacant_site_in_the_perfect_film": "Ga2Zn", "electrons": "one more than O²⁻, OH⁻, H⁻ and H₂ need", "spin's_spread": {"r²SCAN": 0.053, "LAK": 0.055, "HSE06": 0.048}, "atom_with_the_most_spin_in_its_sphere": {"r²SCAN": "Ga 10", "LAK": "Ga 10", "HSE06": "Ga 10"}, "nuclei,_which_are_any_H_and_the_atoms_with_the_most_spin_or_contact_density": [{"nucleus": "⁶⁹Ga of atom 10", "neighbours": "O at 1.83, 1.84 and 1.87 Å; nearest metal Ga at 2.71 Å", "from_the_defect_Å": 1.72, "in_the_perfect_film": "O at 1.81, 1.81, 1.84 and 1.88 Å; nearest metal Ga at 2.71 Å", "moved_from_there_Å": 0.16, "spin_in_s,_p_and_d": {"r²SCAN": "0.063 0.088 0.007", "LAK": "0.064 0.087 0.006", "HSE06": "0.066 0.093 0.008"}, "isotropic_coupling_MHz": {"r²SCAN": 1193, "LAK": 1221, "HSE06": 1222}, "principal_values_MHz": {"r²SCAN": [1134, 1137, 1309], "LAK": [1158, 1161, 1344], "HSE06": [1160, 1163, 1344]}}, {"nucleus": "⁶⁹Ga of atom 12", "neighbours": "O at 1.77, 1.80 and 1.83 Å; nearest metal Ga at 3.09 Å", "from_the_defect_Å": 1.73, "in_the_perfect_film": "O at 1.81, 1.82, 1.82 and 1.85 Å; nearest metal Zn at 3.14 Å", "moved_from_there_Å": 0.09, "spin_in_s,_p_and_d": {"r²SCAN": "0.019 0.044 0.013", "LAK": "0.016 0.040 0.013", "HSE06": "0.019 0.047 0.014"}, "isotropic_coupling_MHz": {"r²SCAN": 345, "LAK": 308, "HSE06": 334}, "principal_values_MHz": {"r²SCAN": [309, 312, 414], "LAK": [269, 273, 382], "HSE06": [296, 300, 406]}}, {"nucleus": "¹⁷O of atom 144", "neighbours_(and_how_many_O_each_metal_has)": "Ga at 1.77 Å (3 O), Ga at 1.93 Å (5 O), Ga at 2.08 Å (5 O)", "from_the_defect_Å": 2.64, "in_the_perfect_film": "Ga at 1.82 Å (4 O), Ga at 1.97 Å (5 O), Ga at 2.11 Å (5 O), Ga at 2.24 Å (5 O)", "moved_from_there_Å": 0.44, "spin_in_s,_p_and_d": {"r²SCAN": "0.003 0.069 0.000", "LAK": "0.003 0.069 0.000", "HSE06": "0.003 0.064 0.000"}, "isotropic_coupling_MHz": {"r²SCAN": -20.2, "HSE06": -18.1}, "principal_values_MHz": {"r²SCAN": [-6.0, -6.7, -47.8], "LAK": [-9.5, -10.1, -49.5], "HSE06": [-4.7, -5.4, -44.2]}}, {"nucleus": "¹⁷O of atom 81", "neighbours_(and_how_many_O_each_metal_has)": "Ga at 1.80 Å (3 O), Ga at 1.84 Å (4 O), Zn at 2.00 Å (4 O)", "from_the_defect_Å": 2.81, "in_the_perfect_film": "Ga at 1.82 Å (4 O), Ga at 1.82 Å (4 O), Zn at 1.97 Å (4 O)", "moved_from_there_Å": 0.06, "spin_in_s,_p_and_d": {"r²SCAN": "0.004 0.048 0.000", "LAK": "0.004 0.051 0.000", "HSE06": "0.004 0.044 0.000"}, "isotropic_coupling_MHz": {"r²SCAN": -34.5, "LAK": -37.3, "HSE06": -33.8}, "principal_values_MHz": {"r²SCAN": [-24.5, -24.9, -54.1], "LAK": [-27.3, -27.8, -56.7], "HSE06": [-24.3, -24.9, -52.3]}}, {"nucleus": "⁶⁷Zn of atom 48", "neighbours": "O at 1.89, 1.93 and 1.96 Å; nearest metal Zn at 2.90 Å", "from_the_defect_Å": 2.07, "in_the_perfect_film": "O at 1.94, 1.95, 1.96 and 2.03 Å; nearest metal Zn at 2.90 Å", "moved_from_there_Å": 0.18, "spin_in_s,_p_and_d": {"r²SCAN": "-0.001 0.007 0.013", "LAK": "-0.002 0.007 0.014", "HSE06": "0.000 0.008 0.010"}, "isotropic_coupling_MHz": {"r²SCAN": -6.0, "LAK": -11.1, "HSE06": -2.0}, "principal_values_MHz": {"r²SCAN": [0.1, -8.1, -10.1], "LAK": [-4.6, -13.4, -15.4], "HSE06": [3.9, -4.2, -5.9]}}, {"nucleus": "⁶⁹Ga of atom 9", "neighbours": "O at 1.79, 1.90, 1.90 and 1.94 Å; nearest metal Ga at 3.09 Å", "from_the_defect_Å": 4.75, "in_the_perfect_film": "O at 1.80, 1.86, 1.90 and 1.93 Å; nearest metal Ga at 3.09 Å", "moved_from_there_Å": 0.03, "spin_in_s,_p_and_d": {"r²SCAN": "0.001 0.002 0.000", "LAK": "0.001 0.002 0.001", "HSE06": "0.001 0.002 0.000"}, "isotropic_coupling_MHz": {"r²SCAN": 26.2, "LAK": 24.0, "HSE06": 22.8}, "principal_values_MHz": {"r²SCAN": [24.7, 24.9, 28.9], "LAK": [22.3, 22.5, 27.0], "HSE06": [21.4, 21.6, 25.3]}}], "ESR_pattern's_standard_deviation_mT": {"whole": {"r²SCAN": 49.8, "LAK": 50.5, "HSE06": 50.8}, "without_the_nucleus_that_adds_most": {"r²SCAN": 14.0, "LAK": 12.6, "HSE06": 13.6}}, "run_times": ["r²SCAN single point with spin, and hyperfine couplings, in VASP (167 atoms): 1,886 s on 16 vCPUs (AMD EPYC).", "LAK single point with spin, and hyperfine couplings, in VASP (167 atoms): 2,373 s on 16 vCPUs (AMD EPYC).", "HSE06 single point with spin, and hyperfine couplings, in VASP (167 atoms): 5,598 s on 32 vCPUs (AMD EPYC)."]}